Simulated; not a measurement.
{"film": "amorphous Ga–Zn oxide (Ga:Zn = 1:1)", "defect": "one added H", "method": "Plane-wave PAW DFT in VASP 6.6.1, with the potentials In_d, Ga_d_GW, Zn, O and H, at 450 eV, in a periodic amorphous cell of about 72 metal atoms, made self-consistent at the one k-point (¼, ¼, ¼). Each run begins with a rough one in PBEsol, which in a charged cell gives a BRMIX warning, as it starts from neutral atoms. Every run is a single point at a structure that r²SCAN relaxed in our DFT code, in a cell that a learned potential had quenched. A defect's structure is a minimum from a search about one site. It needn't be the lowest there, nor its charge the stable one. The cell has one defect for about 100 O, and a uniform background cancels any charge. Its O are matched to the perfect film's by the least movement, which also names any vacant site, and a distance from the defect is from the nearest of that site and its H. r²SCAN and LAK are meta-GGAs, and HSE06 is a screened hybrid. A quadrupole coupling, as NMR sees it, is C_Q = eQV_zz/h, where V_zz is the largest principal value in size of the electric field gradient at the nucleus, with the atoms at rest and no spin. η is that tensor's asymmetry, from 0 to 1, and near 1 the sign of C_Q means little. Q is 2.85783 for ²H, −25.58 for ¹⁷O, 772 for ¹¹⁵In, 107 for ⁷¹Ga and 122 for ⁶⁷Zn, in mb (Pyykkö, Mol. Phys. 116, 1328, 2018), the last good to 8%. The cores are frozen, so their polarisation is left out. The atoms described are any H, any hydroxyl's O, the nearest metal to any H on metal and, where electrons are trapped, the nearby metal or pair of metals whose spheres gain most s electrons in r²SCAN. Beside an H, those must also match the metals that hold the electrons in our DFT code. If that leaves no O or no metal, the most changed one is added, which is that within 4 Å whose 1s level the defect moves most, up or down. In, Ga and Zn count as bonded to O within 2.65, 2.35 and 2.5 Å, and to H within 2.45, 2.2 and 2.25, and H to O within 1.3.", "film's_making": "The film is modelled by 8 cubic, periodic and stoichiometric cells of 162 atoms, with no surface and no hydrogen of their own. A learned potential cooled each from a melt, at 10 K/ps from 1,900 to 700 K, at no pressure. r²SCAN relaxed the cells to zero pressure, though a cube keeps a shear stress of about 1 GPa, and aged them: it put a vacancy (neutral, and +2) or a proton at each O, or a hydride beside each metal atom, relaxed, undid that and relaxed again, and kept any form that was over 0.04 eV lower with no O–O or metal–metal bond. A wider search can still find lower ones. A sputtered or ALD film isn't made so, and its structure may differ.", "known_errors": "Against PySCF's r²SCAN with all electrons in 11 small molecules, the gradients at In, Ga and Zn were on average 10 to 12% too small with the usual potentials, and 2 to 4% with semicore ones, which free the next s and p shells. With either they were about 4% too small at O, and 3% too large at H. In four cells of amorphous InGaZnO₄, semicore potentials raised In's by 10%, Ga's by 9% and Zn's by 4%. No value here is corrected for that. In five defects' cells with the usual potentials, a cutoff of 600 eV or four k-points moved an element's in r²SCAN by under 1% on average. No larger cell was tried, and no second code has repeated a film.", "lab_check": "Against seven measured couplings of Zn, Ga and O in crystalline oxides and hydroxides, r²SCAN's median miss was 20%, which misses our bar of 15%, LAK's 20% and HSE06's 18%. r²SCAN's were 20 to 26% too small at three Ga, 43% at the one Zn, and up to 17% too large at three O. With semicore potentials, which we tried afterwards, its median miss was 18%. We found none at In or H, or in a film.", "series": "Quadrupole couplings: added H atoms in amorphous Ga–Zn oxide (Ga:Zn = 1:1)", "cell": {"name": "cell 5, site 101", "atoms_with_no_defect": "Ga36 Zn36 O90", "side_Å": 12.7, "film's_density_g/cm³": 5.17}, "charge": "−1", "hydrogen_is": "H on metal", "atoms_within_4_Å_of_the_defect_or_described_below,_by_their_numbers_in_this_cell,_xyz_in_Å": "H 162: 0.00 0.00 0.00; Zn 68: 1.44 -0.09 0.77; Zn 70: -1.00 -0.76 -1.06; O 136: -0.05 2.59 -0.11; O 117: 0.52 0.71 2.53; Ga 26: -1.68 2.00 -0.64; O 75: -2.17 -1.69 0.53; O 101: -1.74 0.81 -2.04; O 121: -0.20 -2.32 -1.72; O 119: 2.70 1.20 0.01; Ga 11: 0.17 2.44 1.72; O 115: -2.63 1.28 0.77; O 110: 2.57 -1.67 0.77; Ga 3: -3.09 -0.35 1.39; O 108: 0.20 -3.16 1.34; Ga 17: -0.04 -3.63 -0.46; Zn 36: -1.49 -2.81 2.17; Ga 24: 3.25 1.15 -1.73; Zn 43: 0.98 3.40 -1.66; O 138: 3.32 -0.65 -2.12", "about_this_form": ["This form came from a search for H on metal, which usually isn't the lowest at this charge: in r²SCAN a hydroxyl beside a metal–metal bond is often lower.", "The film doesn't go back once this defect is undone, so its changes include a lasting rearrangement."], "nuclei": [{"nucleus": "²H of atom 162", "is": "an H on metal", "neighbours_(and_how_many_O_each_metal_has)": "Zn at 1.64 Å (3 O), Zn at 1.64 Å (3 O); nearest O at 2.59 and 2.67 Å", "C_Q_MHz": {"r²SCAN": 0.091, "LAK": 0.093, "HSE06": 0.094}, "η": {"r²SCAN": 0.19, "LAK": 0.2, "HSE06": 0.18}}, {"nucleus": "¹⁷O of atom 75", "is": "the most changed O within 4 Å", "neighbours_(and_how_many_O_each_metal_has)": "Ga at 1.83 Å (4 O), Zn at 1.96 Å (4 O), Zn at 2.10 Å (5 O), Zn at 2.19 Å (3 O)", "from_the_defect_Å": 2.8, "in_the_perfect_film": "Ga at 1.82 Å (4 O), Zn at 1.92 Å (4 O), Zn at 1.95 Å (4 O)", "moved_from_there_Å": 0.39, "in_the_perfect_film_in_r²SCAN": {"C_Q_MHz": 3.96, "η": 0.06}, "C_Q_MHz": {"r²SCAN": 2.47, "LAK": 2.36, "HSE06": 2.55}, "η": {"r²SCAN": 0.61, "LAK": 0.6, "HSE06": 0.61}}, {"nucleus": "⁶⁷Zn of atom 68", "is": "the nearest metal to an H on metal", "neighbours": "O at 1.94, 1.95 and 2.13 Å; H at 1.64 Å; nearest metal Ga at 2.99 Å", "from_the_defect_Å": 1.64, "in_the_perfect_film": "O at 1.93, 1.94, 2.05 and 2.09 Å; nearest metal Zn at 2.88 Å", "moved_from_there_Å": 0.71, "in_the_perfect_film_in_r²SCAN": {"C_Q_MHz": 21.3, "η": 0.35}, "C_Q_MHz": {"r²SCAN": 18.6, "LAK": 19.0, "HSE06": 19.1}, "η": {"r²SCAN": 0.69, "LAK": 0.69, "HSE06": 0.71}}], "other_atoms_within_4_Å": {"columns": "the atom (and its neighbours), its distance from the defect in Å, C_Q in MHz in the perfect film in r²SCAN, the same here in r²SCAN, LAK and HSE06, and η here in r²SCAN", "rows": ["Zn 70 (3 O and 1 H, was 3 O) 1.64 49.3 -23.6 -23.6 -24.5 0.82", "O 136 (Ga2Zn) 2.59 5.46 5.96 5.61 6.12 0.26", "O 117 (Ga2Zn2) 2.67 -2.17 -2.50 -2.33 -2.65 0.34", "Ga 26 (4 O) 2.69 14.4 13.1 13.2 13.5 0.89", "O 101 (Ga2Zn) 2.80 5.97 6.14 5.76 6.33 0.48", "O 121 (GaZn2) 2.89 -4.94 5.03 4.66 5.23 0.50", "O 119 (GaZn2) 2.95 5.31 5.34 5.00 5.50 0.38", "Ga 11 (4 O) 2.99 12.7 17.2 17.2 17.8 0.71", "O 115 (Ga2Zn) 3.03 5.23 5.14 4.80 5.31 0.69", "O 110 (GaZn3, was GaZn2) 3.16 4.52 3.43 3.24 3.54 0.62", "Ga 3 (4 O) 3.41 11.2 -5.6 -5.6 -5.9 0.95", "O 108 (GaZn2) 3.44 4.73 5.27 4.95 5.43 0.52", "Ga 17 (4 O) 3.66 -21.3 -17.5 -17.4 -18.3 0.82", "Zn 36 (5 O, was 4 O) 3.85 27.6 21.2 21.6 21.5 0.63", "Ga 24 (4 O) 3.86 8.2 8.0 8.0 8.4 0.36", "Zn 43 (4 O) 3.91 14.1 12.5 12.6 12.7 0.12", "O 138 (Ga2Zn) 3.99 5.36 5.18 4.72 5.42 0.19"]}, "run_times": ["r²SCAN ground state, with core levels and field gradients, in VASP, 2 runs (162 to 163 atoms): 710 to 818 s each on 16 vCPUs (AMD EPYC).", "LAK ground state, with core levels and field gradients, in VASP (163 atoms): 665 s on 16 vCPUs (AMD EPYC).", "HSE06 ground state, with core levels and field gradients, in VASP (163 atoms): 2,904 s on 16 vCPUs (AMD EPYC)."]}